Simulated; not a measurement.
{"formula": "YSn2", "space_group": "Cmcm", "property": "phonon spectrum", "method": {"name": "harmonic phonons by finite displacements in r²SCAN", "program": "The DFT code for the forces and phonopy 4.13 for the interpolation, with our own scripts for the force constants and sums", "known_error": "In our tests on crystals that r²SCAN makes metals without moments, the entropy at 298 K was typically 2% from the measured one and at worst 13% too low (13 crystals), the highest optical frequency at Γ, without any longitudinal shift, typically 4% and at worst 14% (14), and the zone's boundary wasn't tested."}, "notes": ["The force constants are from frozen waves at 12 distinct wavevectors, on a superlattice that is at least 12 Å across.", "The electrons are smeared by 0.15 eV, which weakens any anomaly that comes from the Fermi surface.", "The sums over the modes are given whether or not the crystal survives to each temperature, and leave out anharmonicity, thermal expansion and the electrons' part.", "The k-points can move a metal's low modes far: in our tests a denser mesh raised one by half in one metal, and made a large imaginary one real in another.", "An instability that the Fermi surface causes between the calculated wavevectors could be missed, as could a weak one to a uniform strain.", "The Debye temperature is that of a Debye spectrum with the same mean frequency, and can lie far from the usual one, which rests on the sound waves.", "The dispersion's lines are in the reciprocal axes of the conventional cell, and run from Γ up to the wave that doubles the primitive cell. A point with * is interpolated, which is least sure for the lowest branches, and can make a real mode imaginary.", "Wavevectors q are in the reciprocal axes of the conventional cell. After ≡ comes the shortest equivalent one.", "The values leave out spin–orbit coupling."], "structure": {"cell": {"a": 4.394, "b": 16.661, "c": 4.323}, "sites": [["Y", "4c", 0, 0.1009, 0.25], ["Sn", "4c", 0, 0.4396, 0.25], ["Sn", "4c", 0, 0.7486, 0.25]], "relaxed_in": "r²SCAN", "starting_structure": "a calculated one from the Materials Project"}, "values": {"has_imaginary_modes": false, "highest_frequency_cm-1": 184, "optical_frequencies_at_gamma_cm-1": [60, 60, 74, 75, 77, 105, 115, 120, 122, 140, 150, 159, 164, 181, 183], "frequencies_at_zone_boundary_cm-1": {"q = (1, 0, 0) ≡ (0, 1, 0)": [42, 44, 46, 46, 56, 61, 74, 75, 104, 115, 119, 126, 127, 154, 160, 162, 181, 184], "q = (1/2, 1/2, 0)": [44, 74, 81, 98, 99, 102, 104, 106, 116, 121, 128, 137, 138, 145, 148, 148, 150, 157], "q = (1/2, 1/2, 1/2)": [51, 51, 60, 60, 72, 72, 86, 86, 105, 105, 108, 108, 140, 140, 166, 166, 180, 180], "q = (0, 0, 1/2)": [65, 65, 77, 77, 99, 99, 108, 108, 110, 110, 132, 132, 142, 142, 154, 154, 154, 154], "q = (1, 0, 1/2) ≡ (0, 1, 1/2)": [66, 66, 79, 79, 101, 101, 108, 108, 110, 110, 128, 128, 141, 141, 154, 154, 154, 154]}, "dispersion_cm-1": {"(ζ, 0, 0)": {"ζ = 0": [0, 0, 0, 60, 60, 75, 75, 77, 105, 115, 120, 122, 140, 150, 159, 164, 181, 183], "ζ = 1/4*": [40, 57, 69, 71, 80, 81, 82, 100, 110, 117, 124, 129, 140, 143, 151, 160, 170, 175], "ζ = 1/2": [44, 76, 80, 98, 99, 102, 104, 108, 116, 121, 129, 137, 138, 146, 147, 148, 150, 157], "ζ = 3/4*": [42, 47, 68, 72, 76, 80, 93, 99, 115, 116, 121, 127, 130, 148, 154, 157, 174, 174], "ζ = 1": [42, 44, 46, 46, 56, 61, 74, 75, 104, 115, 119, 126, 127, 154, 160, 162, 181, 184]}, "(0, ζ, 0)": {"ζ = 0": [0, 0, 0, 60, 60, 75, 75, 77, 105, 115, 120, 122, 140, 150, 159, 164, 181, 183], "ζ = 1/4*": [12, 13, 17, 59, 59, 74, 75, 77, 105, 115, 120, 122, 138, 152, 159, 164, 181, 183], "ζ = 1/2": [24, 25, 33, 56, 56, 73, 74, 76, 105, 115, 120, 121, 134, 154, 160, 162, 182, 183], "ζ = 3/4*": [34, 36, 46, 51, 52, 68, 74, 75, 104, 115, 120, 122, 131, 154, 160, 161, 182, 184], "ζ = 1": [42, 44, 46, 46, 56, 61, 74, 75, 104, 115, 119, 126, 127, 154, 160, 162, 181, 184]}, "(0, 0, ζ)": {"ζ = 0": [0, 0, 0, 60, 60, 75, 75, 77, 105, 115, 120, 122, 140, 150, 159, 164, 181, 183], "ζ = 1/8*": [22, 33, 42, 66, 68, 70, 77, 82, 112, 114, 115, 123, 140, 147, 160, 162, 178, 180], "ζ = 1/4*": [40, 62, 65, 76, 82, 82, 85, 96, 103, 113, 116, 128, 140, 144, 157, 157, 171, 173], "ζ = 3/8*": [52, 70, 80, 83, 84, 98, 98, 106, 110, 114, 115, 136, 138, 144, 152, 152, 162, 164], "ζ = 1/2": [65, 65, 77, 77, 99, 99, 108, 108, 110, 110, 132, 132, 142, 142, 154, 154, 154, 154]}}, "density_of_states": {"bin_width_cm-1": 10, "percent_of_modes": [0, 0, 0, 1, 3, 5, 6, 10, 8, 7, 9, 9, 6, 9, 6, 8, 5, 7, 1]}, "mean_frequency_cm-1": 111, "mean_frequency_by_element_cm-1": {"Y": 132, "Sn": 101}, "debye_temperature_of_the_mean_frequency_K": 213, "widest_gap_cm-1": 0, "zero_point_energy_meV_per_atom": 20.7, "vibrational_free_energy_meV_per_atom": {"50 K": 20, "100 K": 13, "200 K": -14, "298 K": -52, "600 K": -215, "1000 K": -491}, "vibrational_entropy_J_per_K_mol_atoms": {"50 K": 6.4, "100 K": 17.7, "200 K": 33.0, "298 K": 42.5, "600 K": 59.7, "1000 K": 72.4}, "isochoric_heat_capacity_J_per_K_mol_atoms": {"50 K": 11.9, "100 K": 20.0, "200 K": 23.5, "298 K": 24.3, "600 K": 24.8, "1000 K": 24.9}, "isochoric_specific_heat_at_298_K_J_per_g_K": 0.223, "mean_on_site_force_constant_N_per_m": {"Y": 98, "Sn": 80}, "rms_displacement_along_one_axis_at_298_K_Å": {"Y": 0.086, "Sn": 0.098}, "rms_displacement_along_one_axis_at_0_K_Å": {"Y": 0.04, "Sn": 0.04}, "rms_displacement_by_axis_at_298_K_Å": {"Y": {"a": 0.083, "b": 0.087, "c": 0.087}, "Sn": {"a": 0.092, "b": 0.112, "c": 0.089}}}, "ground_state": {"method": "r²SCAN", "program": "dft", "energy_above_hull_meV_per_atom": 0, "magnetic_order": "none"}, "notes_on_the_results": {"notes": ["The zone's boundary is listed only where a wave doubles the cell. The softest mode there has 94% of its kinetic energy on Sn, and moves the atoms mostly along a. Sn moves furthest.", "The spectrum has no gap wider than 6 cm⁻¹."]}, "run_times": {"this_property": ["r²SCAN single point (6 atoms, 768 k-points): 22 s on 4 vCPUs (AMD EPYC).", "r²SCAN single point, 56 runs: from 19 s (6 atoms, 768 k-points) to 2.0 min (24 atoms, 192 k-points) on 16 vCPUs (AMD EPYC), summing to 58 min.", "phonopy, phonon spectrum and thermal properties from given force constants (6 atoms): 2 s on 4 vCPUs (AMD EPYC).", "phonopy, phonon density of states from given force constants (6 atoms): 2 s on 4 vCPUs (AMD EPYC).", "phonopy, phonon dispersion from given force constants (6 atoms): 1 s on 4 vCPUs (AMD EPYC).", "Together these used 16 vCPU-hours."]}}